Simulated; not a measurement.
{"formula": "AuGeS", "space_group": "Amm2", "property": "relaxed structure and formation energy", "method": {"name": "r²SCAN", "program": "dft", "known_error": "On compounds other than oxides and halides in our tests, it missed measured formation enthalpies by 0.06 eV per atom and volumes by 1.6% on average. Its competing phases and elements may have used any of our builds. Put on one zero, their energies agreed within 0.13 meV per atom in nine of ten, but about one magnetic run in fifty ended in another state."}, "notes": ["A learned potential took the relaxation's first steps, and DFT finished it. No distortion of lower symmetry was looked for, except any that an order of spins or orbitals brings, so the crystal may be unstable against one.", "The values with spin–orbit coupling rest on a further run, with no atom moved. All the others leave it out.", "The hull is built from a list of measured and predicted phases of these elements, in the same method. Most of those were relaxed by a learned potential and then loosely by DFT, which in a few left the potential's cell as it was.", "In our tests the cohesive energies of 22 transition metals missed by 0.4 eV per atom on average, and a compound carries its elements' errors in proportion.", "The states at the Fermi level are averaged over about 0.1 eV.", "The formation energy is relative to fcc Au, diamond Ge and orthorhombic S₈.", "Our list of phases has no other structure of this formula, so none was compared."], "structure": {"cell": {"a": 3.918, "b": 3.377, "c": 9.887}, "sites": [["Au", "2a", 0, 0, 0], ["Ge", "2b", 0.5, 0, 0.1534], ["S", "2b", 0.5, 0, 0.8153]], "relaxed_in": "r²SCAN", "before_relaxation": {"source": "a calculated one from the Alexandria database", "space_group": "Amm2", "cell": {"a": 3.979, "b": 3.435, "c": 9.882}, "sites": [["Au", "2a", 0, 0, 0], ["Ge", "2b", 0.5, 0, 0.1563], ["S", "2b", 0.5, 0, 0.8204]]}}, "values": {"formation_energy_eV_per_atom": -0.109, "energy_above_hull_meV_per_atom": 92, "cohesive_energy_eV_per_atom": 3.53, "band_gap_eV": 0.0, "states_at_fermi_level_per_eV_per_atom": 0.36, "unenhanced_sommerfeld_coefficient_mJ_per_K2_per_mol_of_atoms": 0.85, "density_g_per_cm3": 7.66, "volume_Å3_per_atom": 21.81, "magnetic_order": "none", "formation_energy_with_spin_orbit_eV_per_atom": -0.103, "band_gap_with_spin_orbit_eV": 0.0, "states_at_fermi_level_with_spin_orbit_per_eV_per_atom": 0.36, "dimensions_of_bonding": 3, "is_polar": true, "nearest_neighbours_Å": {"Ge–S": 2.33, "Au–Ge": 2.48}, "neighbours": {"Au": "2 Ge at 2.48 Å and 2 S at 2.68 Å [AuGe₂S₂, flat, with angles of 81, 94, 105 and 175°]", "Ge": "2 S at 2.33 Å and 2 Au at 2.48 Å [1 more S at 3.34 Å]", "S": "2 Ge at 2.33 Å (93° apart) and 2 Au at 2.68 Å [SGe₂Au₂ tetrahedron, angles 93 to 118°]"}, "shortest_distances_of_other_pairs_Å": {"Au–Au": 3.38, "Ge–Ge": 3.38}, "lowest_mixture_of_other_formulas": [{"formula": "GeS2", "space_group": "P2_1/c", "share_of_atoms": 0.5, "formation_energy_eV_per_atom": -0.402, "structure_is_from": "the Materials Project"}, {"formula": "Au", "share_of_atoms": 0.333}, {"formula": "Ge", "share_of_atoms": 0.167}], "energy_above_that_mixture_meV_per_atom": 92}, "notes_on_the_results": {"notes": ["No lower state came from starting with parallel spins."]}, "run_times": {"relaxation_and_ground_state": ["The learned potential PET-MAD, first guess at the structure, which DFT may not use (3 atoms): 11 s on 4 vCPUs (AMD EPYC).", "r²SCAN single point, 4 runs (3 atoms): from 8 s (480 k-points, light settings) to 13 s (480 k-points, spin-polarised, light settings) on 4 vCPUs (Intel Xeon), summing to 44 s.", "r²SCAN relaxation (3 atoms, 576 k-points, 8 steps): 20 s on 4 vCPUs (Intel Xeon).", "r²SCAN relaxation (3 atoms, 3,300 k-points, 7 steps): 22 s on 16 vCPUs (Intel Xeon).", "r²SCAN single point with band energies (3 atoms, 672 k-points, bands at 532 k-points): 21 s on 4 vCPUs (Intel Xeon).", "r²SCAN single point with density of states (3 atoms, 2,304 k-points): 35 s on 4 vCPUs (Intel Xeon).", "r²SCAN+SOC single point with density of states (3 atoms, 2,304 k-points): 27 s on 16 vCPUs (Intel Xeon).", "Together these used 22 vCPU-minutes."]}}